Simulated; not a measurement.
{"material": "amorphous SiO₂/largely crystalline HfO₂ with an oxide layer of 75% Th and 25% Al", "family": "dipole layers between amorphous silica and largely crystalline hafnia", "design": {"dopant": "Th", "codopant": "Al", "share": 25}, "added_cations_1e14_per_cm2": {"Al": 1.81, "Th": 5.44}, "method": "Learned potentials made this structure. NEP89 quenched the two films, and PET-MAD relaxed them, and then, with every mass set to 25 u, melted the middle of the stack at 5000 K, held it at 3200 K for 4.5 ps, cooled it to 1400 K in 9 ps and then to 100 K, and relaxed it. r²SCAN at 500 eV (PAW, Γ point, dipole correction) then relaxed it for up to 12 steps, towards 0.12 eV/Å. Atoms tagged 0 stayed where the potentials put them, and those tagged 2 moved as one body. The undoped stacks' and crystalline oxides' values were calculated beforehand in the DFT code, with the same PAW files. A threshold shift is the vacuum step of a blank, which is the same stack with a layer of HfO₂, less this stack's.", "check_against_measurements": "This method missed its check: for six elements, differences between mean shifts were 0.32 V off, where 0.25 was allowed and predicting no change gives 0.44. That supports a large change's direction, and not its size. The other quantities are unchecked. Measured with Al alone, in other stacks: +40 mV for each 10¹⁴/cm² (Suarez-Segovia et al., IEEE Electron Device Letters), and +0.12 V for 0.56 nm of its oxide (Zheng et al., IEEE Transactions on Electron Devices, 2022). No measured shift was compared for Th.", "limits": "There is no silicon channel, gate metal or fixed charge, and the layer was put at the interface by hand. The potentials have no explicit long-range electrostatics. PET-MAD's energies favour large dipoles more than r²SCAN's do, so it probably exaggerates differences between layers. The slab's free faces can set its gap. The melt's height is fixed by an assumed volume for each oxide, which the added thickness mostly repeats.", "note": "This is one small glass. Its step scatters from glass to glass by 0.6 to 1.2 V, depending on the layer, so only the mean of many is a prediction. A state's shares are as the DFT code divides it among the atoms, and another division would give other shares.", "zero_of_the_shifts": "The blank only adds HfO₂ to HfO₂, which should shift nothing, yet its vacuum step lies 0.26 ± 0.05 V from that of the stack with no layer, for an unknown cause. So the zero of these shifts is unsure by about that much, and those from the blank were mostly more negative than the measured ones. This layer's mean shift is negative from the blank and positive from the stack with no layer, so the calculation doesn't show which way it moves a threshold.", "threshold_shift_of_all_cells_V": {"mean": -0.252, "standard_error": 0.064, "cells": 127, "mean_from_the_stack_with_no_layer": 0.019}, "r2SCAN": {"vacuum_step_hafnia_less_silica_eV": -0.689, "slab_gap_eV": 4.257, "highest_filled_state_shares": {"Si": 0.01, "O": 0.94, "Hf": 0.03, "Al": 0.0, "Th": 0.02}, "lowest_empty_state_shares": {"Si": 0.13, "O": 0.55, "Hf": 0.02, "Al": 0.01, "Th": 0.29}, "threshold_shift_V": -0.938, "largest_force_left_eV_per_angstrom": 0.69, "dopants": {"Al": {"effective_coordination_number": 3.87, "oxygen_bond_angstrom": 1.747, "share_of_its_oxygens_on_Si": 0.43, "share_of_its_oxygens_on_Hf": 0.29}, "Th": {"effective_coordination_number": 5.61, "oxygen_bond_angstrom": 2.335, "share_of_its_oxygens_on_Si": 0.45, "share_of_its_oxygens_on_Hf": 0.59}}, "Si_O_Si_bridges": 40, "oxygens_on_one_Si": 16, "O_O_bonds": 0}, "structure_from_the_learned_potentials": {"cell_angstrom": [10.5, 10.5, 29.0], "elements": "Si Si O O Si O O Si O Si Si Si O O O O Si Si O O O O Si O O O O O Si O Si O O O O O Si O Si O Si O O O O O O O O O Si O Si Si Si Si O Si O O O O O Si Si O O O O O O Si O O O O O O Hf O O O O O Hf O O Hf O Hf O O Hf O O O Hf Hf O Hf Hf O O Hf O O O O Hf Hf O Hf Hf Hf O O O O Hf O O O O O O O Hf O Hf Hf O O Hf O O O O Hf Hf Hf O Hf O O O O O O Al O Th O O Al O O Th O O O O Th O Th Th Th O", "tags": "10011110111001011101001010100101101010011100011111101000111000010011101011221221211222222111112112122221121222212121111222111111212221212121112211111111111111111111111", "positions_angstrom": [[5.149, 3.204, 10.756], [10.06, 7.42, 6.129], [2.42, 7.739, 7.268], [3.766, 7.921, 9.554], [3.931, 7.58, 16.23], [0.671, 3.556, 9.274], [6.019, 6.48, 9.393], [6.4, 3.985, 6.675], [7.243, 0.904, 10.769], [1.647, 4.174, 13.187], [8.193, 0.345, 11.952], [7.18, 6.887, 5.823], [9.618, 8.591, 7.181], [2.913, 1.222, 12.75], [2.889, 2.609, 8.192], [0.532, 9.242, 9.3], [0.983, 4.523, 10.538], [7.036, 5.125, 9.283], [6.654, 5.325, 5.733], [8.127, 6.15, 12.438], [2.307, 5.9, 5.472], [6.117, 7.909, 5.092], [5.351, 7.818, 10.127], [0.992, 3.598, 6.666], [4.128, 4.157, 9.864], [8.722, 7.001, 5.263], [9.702, 7.649, 10.896], [6.251, 1.048, 8.239], [8.091, 9.01, 7.546], [5.738, 9.421, 9.893], [3.432, 8.661, 8.118], [1.943, 3.762, 11.631], [9.498, 10.269, 11.154], [0.709, 1.144, 8.113], [6.562, 3.969, 10.346], [4.889, 4.062, 7.245], [9.084, 6.164, 11.124], [2.571, 5.163, 7.946], [4.986, 8.916, 5.717], [3.481, 6.391, 15.17], [1.469, 0.054, 9.074], [0.599, 0.181, 13.242], [0.806, 8.001, 5.225], [0.138, 6.085, 6.89], [6.625, 2.439, 6.094], [4.925, 1.655, 10.253], [1.667, 5.787, 13.235], [8.428, 5.78, 9.71], [1.616, 5.986, 10.307], [10.077, 4.876, 11.386], [3.209, 4.796, 15.588], [2.778, 10.134, 8.11], [9.627, 9.071, 10.096], [1.266, 2.675, 8.0], [3.678, 4.028, 8.312], [6.469, 0.862, 6.615], [9.082, 4.969, 17.658], [1.835, 0.195, 12.189], [5.159, 7.464, 11.702], [7.447, 4.266, 7.875], [7.717, 10.283, 6.558], [4.834, 8.659, 7.323], [3.55, 8.438, 5.031], [6.028, 0.549, 9.779], [1.484, 5.181, 6.72], [7.299, 7.582, 7.308], [3.038, 3.807, 14.154], [8.292, 9.242, 9.139], [7.541, 9.55, 12.717], [5.354, 0.035, 5.69], [8.555, 1.538, 12.993], [2.321, 7.546, 5.653], [0.628, 7.42, 16.65], [6.871, 3.195, 15.028], [3.73, 4.387, 23.918], [6.176, 7.882, 23.966], [7.78, 0.948, 20.34], [6.495, 6.13, 22.154], [7.612, 0.882, 22.434], [7.471, 0.294, 15.418], [3.775, 6.126, 21.958], [4.545, 4.385, 16.347], [2.637, 7.928, 20.237], [9.029, 9.629, 21.957], [7.613, 4.381, 22.44], [8.983, 7.882, 23.915], [3.729, 0.882, 23.909], [2.364, 7.879, 22.436], [6.171, 0.877, 23.959], [0.007, 3.789, 16.719], [0.12, 9.342, 18.786], [8.386, 7.416, 17.802], [6.487, 0.948, 18.656], [5.121, 9.903, 17.928], [8.977, 0.884, 23.91], [5.255, 8.139, 19.773], [9.017, 9.723, 19.881], [10.277, 6.129, 23.543], [3.336, 7.071, 17.705], [2.364, 4.381, 22.44], [5.029, 9.627, 23.537], [6.494, 2.632, 22.152], [1.249, 9.63, 22.156], [9.338, 6.772, 16.144], [2.461, 0.835, 20.314], [6.174, 4.377, 23.969], [1.88, 4.451, 16.409], [9.023, 2.635, 21.958], [5.026, 6.128, 23.545], [2.361, 0.882, 22.438], [3.774, 2.638, 21.959], [8.819, 6.171, 19.517], [7.616, 7.879, 22.439], [3.644, 2.577, 19.764], [1.245, 6.129, 22.149], [0.209, 6.564, 19.409], [2.951, 1.773, 17.93], [8.001, 7.918, 20.291], [9.094, 2.61, 19.795], [8.981, 4.387, 23.915], [3.777, 9.627, 21.953], [1.244, 2.63, 22.148], [5.586, 7.635, 16.356], [5.009, 0.964, 19.988], [9.958, 5.119, 15.209], [0.207, 2.813, 18.531], [6.501, 8.114, 18.143], [8.188, 4.39, 20.296], [10.276, 9.629, 23.545], [1.382, 7.823, 18.402], [0.926, 7.877, 23.965], [0.92, 0.882, 23.967], [5.026, 2.63, 23.544], [2.576, 9.731, 18.202], [0.924, 4.378, 23.966], [7.76, 2.509, 18.285], [3.733, 7.88, 23.908], [3.865, 9.645, 19.816], [10.275, 2.63, 23.542], [3.853, 0.376, 16.682], [0.627, 0.616, 16.614], [1.113, 0.77, 18.526], [6.5, 9.628, 22.146], [9.023, 6.132, 21.957], [6.37, 6.08, 18.635], [7.475, 5.955, 15.18], [0.408, 3.32, 13.665], [4.99, 3.199, 12.349], [3.987, 2.3, 13.475], [5.086, 3.777, 19.09], [8.707, 3.855, 13.796], [7.661, 9.846, 18.366], [2.316, 9.116, 12.106], [6.318, 1.567, 15.378], [1.73, 0.618, 10.564], [10.216, 0.901, 20.037], [7.056, 7.7, 13.831], [9.404, 2.557, 15.647], [2.722, 4.317, 20.271], [8.892, 8.292, 14.881], [3.529, 9.076, 15.757], [9.668, 0.274, 14.934], [4.623, 1.326, 14.82], [4.245, 5.976, 19.66], [2.752, 7.086, 11.83], [6.574, 4.256, 17.152], [5.592, 1.739, 17.027]]}, "structure_after_r2SCAN": {"cell_angstrom": [10.5, 10.5, 29.0], "elements": "Si Si O O Si O O Si O Si Si Si O O O O Si Si O O O O Si O O O O O Si O Si O O O O O Si O Si O Si O O O O O O O O O Si O Si Si Si Si O Si O O O O O Si Si O O O O O O Si O O O O O O Hf O O O O O Hf O O Hf O Hf O O Hf O O O Hf Hf O Hf Hf O O Hf O O O O Hf Hf O Hf Hf Hf O O O O Hf O O O O O O O Hf O Hf Hf O O Hf O O O O Hf Hf Hf O Hf O O O O O O Al O Th O O Al O O Th O O O O Th O Th Th Th O", "tags": "10011110111001011101001010100101101010011100011111101000111000010011101011221221211222222111112112122221121222212121111222111111212221212121112211111111111111111111111", "positions_angstrom": [[5.229, 3.232, 10.672], [10.06, 7.42, 6.129], [2.42, 7.739, 7.268], [3.788, 7.926, 9.547], [4.155, 7.826, 15.812], [0.693, 3.558, 9.285], [6.05, 6.509, 9.389], [6.4, 3.985, 6.675], [7.325, 0.999, 10.648], [1.751, 4.08, 13.266], [8.258, 0.418, 11.832], [7.18, 6.887, 5.823], [9.618, 8.591, 7.181], [3.008, 1.298, 12.678], [2.889, 2.609, 8.192], [0.571, 9.243, 9.255], [1.022, 4.476, 10.584], [7.079, 5.175, 9.247], [6.654, 5.325, 5.733], [8.125, 6.193, 12.288], [2.307, 5.9, 5.472], [6.117, 7.909, 5.092], [5.365, 7.842, 10.126], [0.992, 3.598, 6.666], [4.165, 4.17, 9.84], [8.722, 7.001, 5.263], [9.807, 7.666, 10.856], [6.251, 1.048, 8.239], [8.091, 9.01, 7.546], [5.762, 9.444, 9.899], [3.432, 8.661, 8.118], [1.815, 3.587, 11.701], [9.566, 10.31, 11.074], [0.709, 1.144, 8.113], [6.636, 3.998, 10.287], [4.889, 4.062, 7.245], [9.134, 6.205, 11.03], [2.571, 5.163, 7.946], [4.986, 8.916, 5.717], [3.701, 6.618, 14.732], [1.488, 0.067, 9.06], [0.678, 0.252, 13.159], [0.806, 8.001, 5.225], [0.138, 6.085, 6.89], [6.625, 2.439, 6.094], [4.952, 1.672, 10.241], [1.7, 5.691, 13.207], [8.494, 5.832, 9.607], [1.761, 5.889, 10.398], [10.083, 4.888, 11.347], [3.436, 5.034, 15.348], [2.778, 10.134, 8.11], [9.676, 9.084, 10.056], [1.266, 2.675, 8.0], [3.678, 4.028, 8.312], [6.469, 0.862, 6.615], [9.47, 5.148, 17.32], [1.929, 0.262, 12.14], [5.191, 7.488, 11.7], [7.447, 4.266, 7.875], [7.717, 10.283, 6.558], [4.834, 8.659, 7.323], [3.55, 8.438, 5.031], [6.051, 0.564, 9.773], [1.484, 5.181, 6.72], [7.299, 7.582, 7.308], [3.293, 3.89, 14.031], [8.307, 9.215, 9.14], [7.536, 9.667, 12.564], [5.354, 0.035, 5.69], [8.673, 1.62, 12.846], [2.321, 7.546, 5.653], [0.917, 7.633, 16.235], [6.803, 3.368, 14.575], [4.059, 4.6, 23.519], [6.504, 8.094, 23.566], [8.092, 1.105, 19.949], [6.824, 6.342, 21.754], [7.941, 1.094, 22.034], [7.569, 0.387, 15.204], [4.103, 6.339, 21.558], [4.761, 4.794, 16.186], [2.927, 8.18, 19.81], [9.358, 9.842, 21.557], [7.941, 4.593, 22.04], [9.312, 8.094, 23.515], [4.058, 1.095, 23.509], [2.692, 8.091, 22.036], [6.499, 1.09, 23.559], [0.299, 3.69, 16.237], [0.363, 9.701, 18.192], [8.662, 7.582, 17.449], [6.802, 1.122, 18.277], [5.411, 10.082, 17.547], [9.305, 1.096, 23.511], [5.548, 8.339, 19.372], [9.332, 9.923, 19.474], [10.606, 6.342, 23.143], [3.585, 7.348, 17.28], [2.692, 4.593, 22.04], [5.357, 9.84, 23.138], [6.823, 2.844, 21.752], [1.578, 9.843, 21.756], [9.651, 6.845, 15.847], [2.768, 1.061, 19.924], [6.503, 4.589, 23.57], [2.071, 4.718, 16.11], [9.351, 2.847, 21.558], [5.355, 6.34, 23.146], [2.689, 1.094, 22.039], [4.102, 2.85, 21.56], [9.179, 6.384, 19.132], [7.944, 8.092, 22.04], [3.996, 2.796, 19.38], [1.573, 6.341, 21.749], [0.522, 6.952, 19.056], [3.257, 2.036, 17.567], [8.309, 8.124, 19.892], [9.388, 2.843, 19.435], [9.31, 4.6, 23.516], [4.105, 9.84, 21.554], [1.572, 2.842, 21.749], [5.817, 7.9, 15.886], [5.317, 1.149, 19.604], [10.123, 5.197, 14.848], [0.508, 3.109, 18.259], [6.78, 8.308, 17.742], [8.476, 4.617, 19.907], [10.604, 9.841, 23.145], [1.653, 8.148, 17.956], [1.254, 8.09, 23.566], [1.248, 1.094, 23.568], [5.354, 2.842, 23.145], [2.832, 10.021, 17.791], [1.252, 4.59, 23.566], [8.06, 2.679, 17.961], [4.061, 8.093, 23.508], [4.161, 9.849, 19.428], [10.603, 2.843, 23.143], [4.12, 0.577, 16.369], [0.734, 1.462, 16.312], [1.395, 1.104, 18.216], [6.828, 9.841, 21.746], [9.351, 6.344, 21.558], [6.549, 6.304, 18.134], [7.682, 5.968, 15.018], [0.676, 3.206, 14.057], [5.115, 3.296, 12.249], [4.135, 2.369, 13.326], [5.435, 4.009, 18.8], [8.704, 4.022, 13.596], [7.969, 10.02, 17.975], [2.422, 9.192, 12.072], [6.509, 1.724, 15.058], [1.767, 0.659, 10.524], [10.519, 1.113, 19.702], [7.142, 7.82, 13.733], [9.129, 2.784, 15.447], [3.03, 4.52, 19.878], [9.026, 8.386, 14.659], [3.702, 9.301, 15.363], [9.746, 0.514, 14.789], [4.846, 1.348, 14.546], [4.506, 6.174, 19.239], [2.793, 7.121, 11.934], [6.892, 4.411, 16.809], [5.85, 1.995, 16.713]]}, "run_times": ["melt and quench of 2 cells with the learned potential PET-MAD, 64 runs (167 atoms): 3,600 to 5,682 s each on 4 vCPUs (AMD EPYC).", "r²SCAN relaxation, 127 runs (167 atoms): 162 to 1,112 s each on 16 vCPUs (AMD EPYC, Intel Xeon).", "HSE06 single point, 4 runs (167 atoms): 688 to 862 s each on 16 vCPUs (AMD EPYC, Intel Xeon)."]}